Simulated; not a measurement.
{"formula": "C16H14AuI3N2S4", "space_group": "P2_1/m", "property": "orbital make-up of the electronic states", "method": {"name": "r²SCAN+rVV10, with Löwdin's projections of the states", "program": "our DFT code", "known_error": "In our tests on 61 crystals, our DFT code and VASP agreed within 0.05 eV on a centre and 1 point on a share nine times in ten, but another choice of orbitals often changes a share by 10 to 60% of itself, and typically moves a centre by 0.1 eV, or by 0.3 for an early metal's d and 0.7 for a metal's p."}, "notes": ["Our DFT code projects the states on free atoms' orbitals, made orthogonal by Löwdin's method, and our own script averages over energy, so counts and shares are approximate.", "A shell's centre is the mean energy of the middle 80% of its filled states, over all its element's atoms, and its marks are the means around their 10% and 90% points. Its count includes its share of the bonds, so a formally empty shell has one too.", "Energies are from the valence-band top, and states are counted down to −12 eV. A shell may have gaps between its marks, so its centre is a mean and needn't be a level. Weight in a distant band can pull a mark far out, and the centre too.", "The shares of the highest filled and the lowest empty state are means over any states that are degenerate with them. Those within 0.3 eV can differ, since a flatter band nearby can outweigh that state.", "The rest of the states lies in shells that aren't named, such as most elements' outer s, or in no orbital, as between the atoms. Most metals' empty p shells aren't projected on, so their neighbours' counts and shares take in part of that weight.", "These states are calculated without spin–orbit coupling, which would split Au 5d and I 5p.", "The remaining notes are on the crystal's structure and ground state.", "With spin–orbit coupling a gap in r²SCAN+rVV10 is usually too narrow, so it needn't be nearer the real one than the gap without."], "caution": "Some of these results are doubtful; see the notes after them.", "structure": {"cell": {"a": 7.079, "b": 18.299, "c": 8.866, "beta": 106.84}, "sites": [["N", "4f", 0.1354, 0.0272, 0.3607], ["H", "4f", 0.0682, 0.5838, 0.3258], ["H", "4f", 0.0956, 0.537, 0.1583], ["H", "4f", 0.1196, 0.0231, 0.7807], ["H", "4f", 0.2675, 0.5989, 0.5449], ["H", "4f", 0.3806, 0.5275, 0.0668], ["H", "4f", 0.4922, 0.5919, 0.8128], ["H", "4f", 0.4793, 0.6426, 0.2166], ["Au", "2e", 0.9693, 0.25, 0.1417], ["C", "4f", 0.0389, 0.533, 0.2599], ["C", "4f", 0.11, 0.0972, 0.3116], ["C", "4f", 0.2637, 0.0187, 0.5122], ["C", "4f", 0.32, 0.546, 0.5951], ["C", "4f", 0.3367, 0.086, 0.5805], ["C", "4f", 0.4485, 0.5417, 0.7466], ["C", "4f", 0.4658, 0.0903, 0.7317], ["C", "4f", 0.4798, 0.5255, 0.1857], ["S", "4f", 0.0349, 0.6236, 0.8675], ["S", "4f", 0.2423, 0.1571, 0.4514], ["I", "2e", 0.1158, 0.25, 0.7997], ["I", "2e", 0.4782, 0.25, 0.0606], ["I", "2e", 0.7458, 0.25, 0.5348]], "relaxed_in": "r²SCAN+rVV10", "starting_structure": "a measured one from the Crystallography Open Database"}, "values": {"filled_shells": {"N 2p": {"electrons_per_atom": 3.0, "centre_eV": -6.8, "lower_mark_eV": -11.2, "upper_mark_eV": -1.9}, "H 1s": {"electrons_per_atom": 0.7, "centre_eV": -6.19, "lower_mark_eV": -9.8, "upper_mark_eV": -3.9}, "Au 5d": {"electrons_per_atom": 9.6, "centre_eV": -2.68, "lower_mark_eV": -4.5, "upper_mark_eV": -1.3}, "C 2p": {"electrons_per_atom": 2.8, "centre_eV": -5.61, "lower_mark_eV": -9.8, "upper_mark_eV": -1.9}, "S 3p": {"electrons_per_atom": 4.0, "centre_eV": -3.72, "lower_mark_eV": -7.6, "upper_mark_eV": -0.8}, "I 5p": {"electrons_per_atom": 5.2, "centre_eV": -1.38, "lower_mark_eV": -3.7, "upper_mark_eV": -0.3}}, "shares_within_0.3_eV_of_the_valence_band_top_percent": {"I 5p": 58, "S 3p": 17, "Au 5d": 10, "C 2p": 8, "N 2p": 2, "the rest": 5}, "shares_within_0.3_eV_of_the_conduction_band_bottom_percent": {"I 5p": 81, "C 2p": 6, "S 3p": 3, "N 2p": 2, "Au 5d": 1, "the rest": 7}, "shares_of_the_highest_filled_state_percent": {"I 5p": 72, "Au 5d": 14, "S 3p": 7, "C 2p": 1, "the rest": 5}, "shares_of_the_lowest_empty_state_percent": {"I 5p": 75, "C 2p": 10, "S 3p": 3, "N 2p": 3, "Au 5d": 2, "the rest": 7}}, "ground_state": {"method": "r²SCAN+rVV10", "program": "our DFT code", "energy_above_hull_meV_per_atom": 180, "magnetic_order": "none"}, "notes_on_the_results": {"notes": ["What a shell has below the lowest energy that is counted, as in the 2s bands of N, O and F, is left out, so its count can be short. That limit may run through a band here, so the marks and centres of N 2p may depend on it.", "The remaining notes are on the crystal's structure and ground state.", "The ground state's band edges weren't searched for again with spin–orbit coupling, so its gap with that may be too wide.", "In our tests on crystals of molecules, so narrow a gap in r²SCAN+rVV10 was typically 25 to 40% narrower than HSE06's."]}, "run_times": {"this_property": ["Our DFT code, r²SCAN+rVV10 single point with density of states (80 atoms, 36 k-points, 168-point k-mesh for the density of states): 8.2 min on 16 vCPUs (Intel Xeon)."]}}